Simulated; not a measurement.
{"formula": "ZnGa2S4", "space_group": "I-4", "property": "surface energy and band edges", "of": {"face": "(1 1 0)", "terminations": ["half a plane of GaS2, with ZnGaS2 at 1.88 Å beneath it as cut", "half a plane of GaS2, with ZnGaS2 at 1.88 Å beneath it as cut"]}, "method": {"name": "r²SCAN on a slab, with HSE06 for the band edges that are marked so", "program": "dft", "known_error": "In our tests on ten faces, ionisation energies were on average 0.4 eV off in HSE06 and 0.8 in r²SCAN, and up to 1.1 and 1.7 too low (MgO), and seven faces' affinities 0.3 and 0.4 eV off on average, and up to 0.9 and 1.2; the surface energy is untested."}, "notes": ["The band edges are the crystal's own, and leave out the face's states in the gap, which either side may hold.", "The cut leaves half of one plane on each side, and a face that ends in a whole plane can have very different values.", "The cut breaks 5.1 Ga–S (2.28 to 2.29 Å) and 2.6 Zn–S (2.34 Å) bonds per nm², for the two new faces together.", "The slab's two sides end in the same planes, but their atoms may lie differently, so its energy and stress are their means, and any pair of numbers has one for each.", "The slab is bare and stoichiometric. A learned potential (PET-OMat) chose its cut and starting positions, from which r²SCAN relaxed it, with its middle held. A reconstruction may have been missed.", "The remaining notes are on the crystal's structure and ground state.", "The gap in r²SCAN is typically 20 to 30% too narrow, by our tests."], "caution": "Some of these results are doubtful; see the notes after them.", "structure": {"cell": {"a": 5.311, "c": 10.399}, "sites": [["Zn", "2a", 0, 0, 0], ["Ga", "2b", 0, 0, 0.5], ["Ga", "2c", 0, 0.5, 0.25], ["S", "8g", 0.241, 0.2503, 0.6301]], "relaxed_in": "r²SCAN", "starting_structure": "a calculated one from the Materials Project", "slab": {"atoms": 84, "thickness_A": 22.5, "surface_cell": {"a": 6.41, "b": 12.41, "gamma": 101.1}}}, "values": {"mean_surface_energy_J_per_m2": 0.69, "ionisation_energy_eV": [7.19, 7.21], "electron_affinity_eV": [4.26, 4.28], "ionisation_energy_hse06_eV": [7.62, 7.63], "electron_affinity_hse06_eV": [4.07, 4.09], "filled_surface_states_above_valence_top_eV": 0.92, "mean_tensile_surface_stress_averaged_over_directions_N_per_m": 0.0, "outer_atoms_move_out_from_slab_middle_A": [{"S": {"least": 0.05, "greatest": 0.16}, "Ga": -0.28}, {"S": 0.1, "Ga": -0.26}]}, "ground_state": {"method": "r²SCAN", "program": "dft", "energy_above_hull_meV_per_atom": 0, "magnetic_order": "none"}, "notes_on_the_results": {"notes": ["Another cut of this face gives 0.74 J/m².", "Another cut of this face, which the learned potential puts about as low or lower, wasn't calculated to the end or failed a check."]}, "run_times": {"this_property": ["The learned potential PET-OMat, first guess at the structure, which DFT may not use (7 atoms): 18 s on 4 vCPUs (AMD EPYC).", "The learned potential PET-OMat, screening and relaxations of candidate slabs, 4 runs (at most 128 atoms): from 50 s (1 face) to 4.3 min (13 faces) on 16 vCPUs (AMD EPYC), summing to 7.6 min.", "r²SCAN single point, 17 runs: from 15 s (56 atoms, 2 k-points, cell with vacuum) to 3.1 min (42 atoms, 81 k-points, cell with vacuum) on 16 vCPUs (AMD EPYC), summing to 15 min.", "r²SCAN single point, 8 runs: from 9 s (7 atoms, 112 k-points) to 41 s (28 atoms, 8 k-points, cell with vacuum) on 4 vCPUs (AMD EPYC), summing to 2.6 min.", "r²SCAN relaxation in a fixed cell, 6 runs (cell with vacuum): from 19 s (28 atoms, 8 k-points, 4 steps) to 86 s (84 atoms, 6 k-points, 6 steps) on 16 vCPUs (AMD EPYC), summing to 4.7 min.", "r²SCAN single point with band energies, 3 runs (cell with vacuum): from 49 s (42 atoms, 8 k-points, bands at 18 k-points) to 2.6 min (84 atoms, 6 k-points, bands at 14 k-points) on 16 vCPUs (AMD EPYC), summing to 6.0 min.", "r²SCAN single point with band energies, 2 runs (7 atoms, bands at 1 k-point): 7 s (75 k-points) and 7 s (4×4×4 k-mesh) on 4 vCPUs (AMD EPYC).", "HSE06 single point with band energies (7 atoms, 75 k-points, bands at 3 k-points): 18 s on 16 vCPUs (AMD EPYC).", "HSE06 single point, 3 runs (cell with vacuum): from 5.9 min (56 atoms, 2 k-points) to 30 min (56 atoms, 4 k-points) on 16 vCPUs (AMD EPYC), summing to 43 min.", "Together these used 21 vCPU-hours.", "These runs were for 6 cuts of its faces together."]}}